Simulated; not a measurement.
{"formula": "MnWO4", "space_group": "P2/c", "property": "the elastic constants, and the bulk, shear and Young's moduli", "method": {"name": "small strains, starting from the crystal as relaxed in r²SCAN+rVV10", "program": "our DFT code", "run_in": "r²SCAN+rVV10", "as_run": ["Our DFT code strained the relaxed crystal, in r²SCAN+rVV10."], "in_general": "The cell is strained slightly along each independent direction, its atoms are relaxed, and the elastic constants are read from the stresses, in the ground state's own method and magnetic order. The moduli are Hill's means for a dense polycrystal at 0 K. They say how a perfect crystal gives at first, and nothing of when it yields or breaks. Our DFT code, VASP or ABINIT gives the forces and stresses, and our own scripts fit the constants to them. Outside our DFT code they also relax the atoms, and they correct VASP's stress for its cutoff."}, "notes": ["Our DFT code strained the relaxed crystal, in r²SCAN+rVV10."], "structure": {"cell": {"a": 4.756, "b": 5.717, "c": 4.97, "beta": 91.02}, "sites": [["Mn", "2e", 0, 0.1796, 0.25], ["W", "2f", 0.5, 0.6807, 0.25], ["O", "4g", 0.2454, 0.1235, 0.6017], ["O", "4g", 0.2856, 0.3958, 0.0592]], "relaxed_in": "r²SCAN+rVV10", "starting_structure": "a measured one from the Crystallography Open Database"}, "values": {"bulk_modulus_in_GPa": 146, "shear_modulus_in_GPa": 60, "Young's_modulus_in_GPa": 158}, "notes_on_the_results": {"notes": ["Elastic constants in GPa (atoms relaxed under strains of about 1%, x along a and y in the plane of a and b): C₁₁ = 210, C₁₂ = 102, C₁₃ = 114, C₂₂ = 200, C₂₃ = 101, C₃₃ = 284, C₄₄ = 69.6, C₅₅ = 76.1, C₆₆ = 43.7, C₁₅ = 6.9, C₂₅ = −10.3, C₃₅ = 18.0, C₄₆ = −16.0.", "A polycrystal, by Hill's mean: bulk modulus 146 GPa, shear modulus 59.9 GPa, Young's modulus 158 GPa, Poisson's ratio 0.32."]}, "run_times": {"this_calculation": ["Our DFT code, r²SCAN+rVV10 relaxation in a fixed cell for the elastic constants, 9 runs (24 atoms, 72 k-points, spin-polarised): from 38 s (1 step) to 3.0 min (6 steps) on 16 vCPUs (AMD EPYC), summing to 16 min."]}}